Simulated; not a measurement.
{"formula": "FeCoAlB2", "space_group": "Amm2", "property": "electric field gradients and quadrupole couplings", "method": {"name": "r²SCAN", "program": "dft", "known_error": "In our tests on 74 crystals, none a known magnet or with a U, 83 quadrupole couplings lay typically 10% from the measured ones, but small ones can be far off, and in four salts with nearly degenerate d orbitals Fe's Mössbauer splittings were mostly 1.6 to 3 times too large."}, "notes": ["The gradients are for atoms at rest. Vzz is the tensor's principal value of largest size. A coupling is the size of eQVzz/h, for the isotope's tabulated quadrupole moment Q (Stone, IAEA, INDC(NDS)-0833, 2021). A site's number counts its element's sites in the structure's order.", "The gradients are those of the magnetic state, whose order, uneven filling of the orbitals or slight distortion can give a site a gradient or an asymmetry that the structure's symmetry forbids. Where it makes a site's atoms differ, the largest is given. An NQR line leaves out the hyperfine field of that order, which would split it.", "The remaining notes are on the crystal's structure and ground state.", "r²SCAN puts the magnetic metals Cr, Fe and Co too low in energy beside many of their compounds, so one that has been made can seem unstable, most of all where that element is among its competing phases.", "r²SCAN can give a metal moments that are too large, or that the real one lacks, and can choose the wrong order."], "caution": "Some of these results are doubtful; see the notes after them.", "values": {"sites": {"Fe": {"Vzz_1e21_V_per_m2": -0.85, "asymmetry": 0.68}, "Co": {"Vzz_1e21_V_per_m2": 7.92, "asymmetry": 0.72, "isotope": "59Co", "quadrupole_coupling_size_MHz": 80.4, "highest_NQR_line_MHz": 16.3}, "Al": {"Vzz_1e21_V_per_m2": -0.84, "asymmetry": 0.49, "Vzz_axis": "along c (towards a neighbouring B)", "isotope": "27Al", "quadrupole_coupling_size_MHz": 2.97, "highest_NQR_line_MHz": 0.853}, "B1": {"Vzz_1e21_V_per_m2": -0.58, "asymmetry": 0.51, "isotope": "11B", "quadrupole_coupling_size_MHz": 0.571, "highest_NQR_line_MHz": 0.297}, "B2": {"Vzz_1e21_V_per_m2": -0.41, "asymmetry": 0.08, "isotope": "11B", "quadrupole_coupling_size_MHz": 0.403, "highest_NQR_line_MHz": 0.202}}}, "structure": {"cell": {"a": 2.784, "b": 2.943, "c": 10.926}, "sites": [["Fe", "2a", 0, 0, 0], ["Co", "2a", 0, 0, 0.2906], ["Al", "2b", 0.5, 0, 0.6461], ["B", "2b", 0.5, 0, 0.4404], ["B", "2b", 0.5, 0, 0.8532]], "relaxed_in": "r²SCAN", "starting_structure": "a calculated one from the Open Quantum Materials Database"}, "ground_state": {"method": "r²SCAN", "program": "dft", "energy_above_hull_meV_per_atom": 53, "magnetic_order": "ferromagnetic"}, "notes_on_the_results": {"notes": ["By Löwdin's projections, Al's p orbital along the axis of Vzz holds 0.71 electrons, and the two across it 0.80 each on average. These counts move charge from anions to cations, so they compare only between sites with like neighbours, and to about 0.03 electron. In our tests an imbalance of under 0.2 electron followed the gradient poorly.", "At Fe, Co, B1 and B2, a coarser mesh of k-points may change the gradient by up to a quarter, or by 0.04 × 10²¹ V/m² where it is small."]}, "run_times": {"this_property": ["r²SCAN single point with electric field gradients, 2 runs (5 atoms, spin-polarised): 35 s (4,096 k-points) and 78 s (8,400 k-points) on 16 vCPUs (AMD EPYC).", "r²SCAN single point (5 atoms, 1,872 k-points, spin-polarised): 91 s on 4 vCPUs (AMD EPYC).", "Together these used 36 vCPU-minutes."]}}